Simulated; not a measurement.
{"formula": "IrAuZn2", "space_group": "I4/mmm", "property": "plasma frequency and Fermi velocity", "method": {"name": "r²SCAN", "program": "The DFT code and BoltzTraP2 26.3.1", "known_error": "In our tests on 28 metals, its plasma frequencies missed the measured ones by 13% in the median and were mostly too high, most of all in the magnets Fe and FeSn, at 1.7 and 2.6 times the measured."}, "notes": ["BoltzTraP2 interpolated the bands from 301 irreducible k-points. The sums over the Fermi surface are at 300 K, without spin–orbit coupling. The plasma frequency is Drude's, unscreened. All electrons are taken to have one mean free path λ, which isn't calculated. Correlations that make electrons heavier are left out."], "caution": "The crystal's structure or ground state is in some doubt; see the notes after the results.", "values": {"plasma_frequency_eV": 6.76, "rms_fermi_velocity_1e5_m_per_s": 10.1, "resistivity_times_mean_free_path_1e-16_ohm_m2": 11.2, "lowest_plasma_frequency_eV": 6.02, "highest_plasma_frequency_eV": 8.05, "resistivity_times_mean_free_path_along_best_axis_1e-16_ohm_m2": 7.81, "resistivity_times_mean_free_path_along_worst_axis_1e-16_ohm_m2": 14.2}, "structure": {"cell": {"a": 4.055, "c": 7.016}, "sites": [["Ir", "2a", 0, 0, 0], ["Au", "2b", 0, 0, 0.5], ["Zn", "4d", 0, 0.5, 0.25]], "relaxed_in": "r²SCAN", "starting_structure": "a calculated one from the Alexandria database"}, "ground_state": {"method": "r²SCAN", "program": "dft", "energy_above_hull_meV_per_atom": 33, "magnetic_order": "none"}, "notes_on_the_results": {"notes": ["The plasma frequency is 6.02 eV in the ab plane and 8.05 along c, with a root mean square of 6.76. On their own k-mesh, these sums have 0.25 states per eV and atom at the Fermi level.", "The resistivity times λ is 14.2 × 10⁻¹⁶ Ω m² in the ab plane and 7.81 along c, with a harmonic mean of 11.2.", "The remaining notes are on the crystal's structure and ground state.", "Another structure of this formula, one from Alexandria in space group P4/mmm, lies 26 meV per atom below the crystal."]}, "run_times": {"this_property": ["r²SCAN single point with band energies, 3 runs (4 atoms, 800 k-points): from 16 s (bands at 163 k-points) to 26 s (bands at 320 k-points) on 4 vCPUs (Intel Xeon), summing to 65 s.", "BoltzTraP2, band interpolation and Boltzmann transport, 2 runs (4 atoms, 4 bands): 7 s (163 irreducible k-points) and 7 s (301 irreducible k-points) on 4 vCPUs (AMD EPYC).", "Together these used 5.3 vCPU-minutes."]}}